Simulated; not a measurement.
{"formula": "LuTaO4", "space_group": "C2/c", "property": "point defect", "of": {"defect": "interstitial H"}, "method": {"name": "HSE06 supercell at one k-point, with the atoms held where r²SCAN left them after a search in PBEsol, and corrected for its size", "program": "VASP 6.6.1, with our DFT code for the band gap and the permittivities, and pydefect 0.10.1 for the correction", "known_error": "Hydrogen's levels were 0.09 eV from measured ones on average in eight semiconductors, though in wide gaps it came out deep where a shallow state is also seen."}, "notes": ["Charges from +1 to −1 were calculated, in a supercell of 60 atoms whose images lie 9.7 Å apart. There, at one mean-value k-point, away from Γ, VASP relaxed twelve defect structures with PBEsol, and then, with r²SCAN, the best at each charge that the defect held. A relaxation stops, often at its first step in the second functional, once it is predicted to gain under 4 meV more in the first or 8 meV in the second, and that gain is counted. One that runs out of steps may have up to 50 meV left. The size correction (after Kumagai and Oba) uses a static permittivity of 14 to 29 by axis.", "Only its likeliest places were calculated, so a lower one may have been missed. Only the nearest neighbours are listed, so longer bonds may be left out.", "In such a compound of Ta, HSE06's gap may be too wide as well as too narrow, and the levels' depths err with it.", "The remaining notes are on the crystal's structure and ground state.", "In a wide-gap oxide of Ti, V, Nb, Ta, Mo or W, the gap in r²SCAN is typically 0 to 15% below the measured edge of absorption, by our tests."], "caution": "Some of these results are doubtful; see the notes after them.", "structure": {"cell": {"a": 6.918, "b": 10.831, "c": 5.025, "beta": 131.04}, "sites": [["Lu", "4e", 0, 0.1314, 0.25], ["Ta", "4e", 0, 0.6033, 0.25], ["O", "8f", 0.1612, 0.2887, 0.6608], ["O", "8f", 0.246, 0.4684, 0.2173]], "relaxed_in": "r²SCAN", "starting_structure": "a calculated one from the Materials Project"}, "values": {"host_band_gap_eV": 5.72, "stable_charges": [1, -1], "transition_levels": [{"charges": "+1/-1", "above_valence_band_eV": 4.14, "below_conduction_band_eV": 1.58}]}, "ground_state": {"method": "r²SCAN", "program": "our DFT code", "energy_above_hull_meV_per_atom": 0, "magnetic_order": "none"}, "notes_on_the_results": {"notes": ["VASP then ran HSE06 on four of the defect's structures and on the perfect cell, with the atoms held. Those are the states that were stable in r²SCAN or might become so, and the hybrid hasn't tested any other charge. The valence-band top is the perfect cell's highest level, moved by r²SCAN's step from its k-point to the true top, and the gap of 5.7 eV is HSE06's by our DFT code. These values leave out spin–orbit coupling, which narrows the ground state's gap by 0.05 eV.", "As the Fermi level rises through the gap, the defect's charge goes from +1 to −1. (+1/−1) lies 4.14 eV above the valence-band top and 1.58 eV below the conduction-band bottom. It takes more than one electron at once (negative U), and there the charge 0 lies 0.73 eV higher.", "Counting from the valence-band top, the study from r²SCAN's energies, in the same gap, has (+1/−1) at 4.03 eV.", "At a charge of +1, it has 1 O at 1.01 Å. At a charge of −1, it has 1 Ta at 1.82 Å, 2 O at 2.10 to 2.14 Å and 1 Lu at 2.12 Å.", "Another form of this crystal is 3 meV per atom lower, so this one may be unstable to a distortion that this supercell can't hold."]}, "run_times": {"this_property": ["Our DFT code, r²SCAN single point (12 atoms, 75 k-points): 8 s on 4 vCPUs (AMD EPYC).", "Our DFT code, HSE06 single point with band energies (12 atoms, 45 k-points, bands at 4 k-points): 45 s on 16 vCPUs (AMD EPYC).", "Our DFT code, r²SCAN single point with band energies (12 atoms, 147 k-points, bands at 4 k-points): 12 s on 4 vCPUs (AMD EPYC).", "Our DFT code, r²SCAN DFPT Γ-point phonons, permittivity and Born charges with their ground state (12 atoms, 75 k-points, further k-points of its own for the field's response): 20 s on 16 vCPUs (AMD EPYC).", "pydefect, finite-size charge corrections, 18 runs: 2 to 3 s each on 4 vCPUs (AMD EPYC), summing to 48 s.", "Its runs, timed or not, include those on the perfect crystal, and the semilocal search for the defect's structures."]}}